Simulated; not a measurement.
{"formula": "TlAg2BiI6", "space_group": "R3", "property": "electric field gradients and quadrupole couplings", "method": {"name": "r²SCAN+rVV10", "program": "dft", "known_error": "In our tests on 74 crystals, 83 quadrupole couplings of various elements lay typically 10% from the measured ones, and within 25% four times in five, though small ones can be far off."}, "notes": ["The gradients are for atoms at rest. Vzz is the tensor's principal value of largest size. A coupling is the size of eQVzz/h, for the isotope's tabulated quadrupole moment Q (Stone, IAEA, INDC(NDS)-0833, 2021, and for Bi arXiv:2503.19488). A site's number counts its element's sites in the structure's order. The gradients are calculated with harder PAW data than usual, which can change the gradients at elements other than Bi by about a tenth.", "Spin–orbit coupling is left out, which can move the gradients at and beside Tl, Bi and I. In our tests it moved some heavy elements' by next to nothing, and Bi's in Bi₂Se₃ by over half.", "The remaining notes are on the crystal's structure and ground state.", "r²SCAN+rVV10 puts Cu's and Ag's filled d levels too high, so such a compound's gap is typically 1 to 2 eV too narrow, and can close.", "With spin–orbit coupling a gap in r²SCAN+rVV10 is usually too narrow, so it needn't be nearer the real one than the gap without."], "caution": "Some of these results are doubtful; see the notes after them.", "values": {"sites": {"Tl": {"Vzz_1e21_V_per_m2": 3.81, "asymmetry": 0.0}, "Ag1": {"Vzz_1e21_V_per_m2": 0.81, "asymmetry": 0.0}, "Ag2": {"Vzz_1e21_V_per_m2": -0.56, "asymmetry": 0.0}, "Bi": {"Vzz_1e21_V_per_m2": 2.17, "asymmetry": 0.0, "Vzz_axis": "along c", "isotope": "209Bi", "quadrupole_coupling_size_MHz": 22.1, "highest_NQR_line_MHz": 3.69}, "I1": {"Vzz_1e21_V_per_m2": -30.9, "asymmetry": 0.94, "isotope": "127I", "quadrupole_coupling_size_MHz": 514, "highest_NQR_line_MHz": 137}, "I2": {"Vzz_1e21_V_per_m2": 29.4, "asymmetry": 0.84, "isotope": "127I", "quadrupole_coupling_size_MHz": 488, "highest_NQR_line_MHz": 133}}}, "structure": {"cell": {"a": 7.791, "c": 21.444}, "sites": [["Tl", "3a", 0, 0, 0], ["Ag", "3a", 0, 0, 0.1783], ["Ag", "3a", 0, 0, 0.6966], ["Bi", "3a", 0, 0, 0.5156], ["I", "9b", 0.0086, 0.35, 0.4413], ["I", "9b", 0.0628, 0.7306, 0.2706]], "relaxed_in": "r²SCAN+rVV10", "starting_structure": "a calculated one from the Alexandria database"}, "ground_state": {"method": "r²SCAN+rVV10", "program": "dft", "energy_above_hull_meV_per_atom": 48, "magnetic_order": "none"}, "notes_on_the_results": {"notes": ["By Löwdin's projections, Bi's p orbital along the axis of Vzz holds 0.77 electrons, and the two across it 0.77 each on average. These counts move charge from anions to cations, so they compare only between sites with like neighbours, and to about 0.03 electron. In our tests an imbalance of under 0.2 electron followed the gradient poorly.", "Where the asymmetry is near 1, Vzz's sign and axis say little."]}, "run_times": {"this_property": ["r²SCAN+rVV10 single point with electric field gradients (10 atoms, 100 k-points, 800 eV cutoff): 2.6 min on 4 vCPUs (Intel Xeon).", "r²SCAN+rVV10 single point (10 atoms, 100 k-points): 90 s on 4 vCPUs (Intel Xeon).", "Together these used 16 vCPU-minutes."]}}